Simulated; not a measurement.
{"conductor": "Al3Ir (space group P6_3/mmc)", "space_group": "P6_3/mmc (194)", "shape": "a free-standing (10-10) film with both faces ending in Al", "atoms_in_the_bare_cut's_repeat": "Al8Ir2", "nominal_thickness_nm_at_r²SCAN's_lattice": 0.46, "series": ["The (10-10) films of Al3Ir (space group P6_3/mmc) with both faces ending in Al"], "about": "The ballistic conductance counts the channels that are open along the current, with the atoms at rest. It's the most that this perfect periodic structure could pass, with ideal contacts, and isn't a resistivity: a real line conducts far less once it's longer than a mean free path, and roughness can scatter its surface's states most.", "method": "Plane-wave PAW DFT in VASP, in r²SCAN, PBEsol, RPBE and PBEsol+SOC, at 450 eV, with the datasets Al and Ir, about 15 Å of vacuum and no dipole correction. The structure is r²SCAN's, and in PBEsol and RPBE it's scaled evenly to that method's own bulk volume, without being relaxed again. PBEsol+SOC adds spin–orbit coupling to PBEsol's converged potential, without further self-consistency. The self-consistent run, which gives the work function, has a Gaussian smearing of 0.06 eV, and k-points that span 60 Å or more. In its fixed potential we took the bands and their slopes at 490 k-points in r²SCAN, on a mesh that is 3 times as fine near the Fermi level. Our own script then continued each level linearly across its cell of that mesh, found the chemical potential at 300 K, and averaged the number of open channels over the electrons' energies. The bulk's values are calculated likewise, along the same direction. The nominal thickness is that of a layer that holds the conductor's atoms at the bulk's mean volume for an atom. The excess energy is at 0 K, over as much of the bulk crystal as its atoms make, with the rest as Al metal. That is a lower bound, as the conductor may form a richer compound before it can stand beside that element. 1 fΩ m² is 10⁻¹⁵ Ω m², and one quantum is 77.5 µS.", "structure_found_by": "It's a flat cut through the crystal. It keeps r²SCAN's bulk lattice along its plane, in the shortest repeat. PBEsol relaxed all its atoms, both as cut and from a shaken start with no symmetry. The shaken one ended 0.666 eV lower, and r²SCAN then relaxed that. Longer repeats and other packings weren't searched, so it needn't be the lowest form, and a real film might reconstruct or break up. r²SCAN's relaxation has 0.1 eV of smearing, and k-points that span 40 Å or more. With those it also tried a start with parallel moments and one with mixed signs. No moment of 0.1 μB stayed that lowers the cell by 3 meV, so the final runs start with no spin.", "tests": "Our sums gave free electrons' exact conductance within 1% in one, two and three dimensions, but they can miscount at a node or a small gap, usually upwards, unless the mesh there is very fine. Several metals' bulk conductances are within about 1% of those that a second code, our DFT code, gave by another method, and CoSi's and CuAl2's within 3%. A finer mesh moved most tested bulks' by at most about 1%. In seven films, of Cu, Ru, Mo, NiAl, MoP, CoSi and NbAs, a cutoff of 600 eV, 5 Å more vacuum, denser k-points or a finer mesh for the bands moved r²SCAN's conductance by at most 1.1%, its excess energy by 0.4% and its work function by 0.03 eV (0.7%). ", "lab_check": "The conductance hasn't been checked against measurements. The work functions missed our check, on 24 clean faces of ten elements, in films of 1.5 nm or more, against Derry, Kern and Worth's recommended values (as arXiv:1902.07811 quotes them). On average r²SCAN's were 0.28 eV (5.9%) off, PBEsol's 0.20 eV (4.2%) and RPBE's 0.41 eV (8.7%), mostly too low, where our mark was 5%. Their changes between faces were 38 to 43% off, against a mark of 35%, though about 89% had the right sign.", "doubts": ["Some of these results are doubtful; see the notes after them."], "results": {"r²SCAN": {"ballistic_conductance_along": {"[1-210]": {"in_quanta_of_2e2_over_h_per_nm_of_width": 3.61, "per_area_of_the_cross_section_per_fOhm_m2": 0.605, "the_bulk's_per_fOhm_m2": 0.235, "over_the_bulk's": 2.58, "quanta_with_the_chemical_potential_shifted_by_eV": {"-0.2": 3.88, "-0.1": 3.64, "+0.1": 3.5, "+0.2": 3.23}, "conductivity_over_the_bulk's_if_all_states_had_one_lifetime": 2.71}, "[0001]": {"in_quanta_of_2e2_over_h_per_nm_of_width": 3.81, "per_area_of_the_cross_section_per_fOhm_m2": 0.64, "the_bulk's_per_fOhm_m2": 0.333, "over_the_bulk's": 1.92, "quanta_with_the_chemical_potential_shifted_by_eV": {"-0.2": 2.63, "-0.1": 2.98, "+0.1": 4.33, "+0.2": 4.11}, "conductivity_over_the_bulk's_if_all_states_had_one_lifetime": 2.07}}, "density_of_states_at_the_chemical_potential_per_eV_and_atom_of_the_conductor": 0.412, "the_bulk's_density_of_states": 0.224, "work_function_eV": 4.44, "excess_energy_eV_per_atom": 0.628, "excess_energy_per_nominal_surface_J_m2": 1.52}, "PBEsol": {"lengths_scaled_by": 0.9998, "ballistic_conductance_along": {"[1-210]": {"in_quanta_of_2e2_over_h_per_nm_of_width": 3.57, "per_area_of_the_cross_section_per_fOhm_m2": 0.598, "the_bulk's_per_fOhm_m2": 0.268, "over_the_bulk's": 2.23, "quanta_with_the_chemical_potential_shifted_by_eV": {"-0.2": 3.92, "-0.1": 3.62, "+0.1": 3.52, "+0.2": 3.34}, "conductivity_over_the_bulk's_if_all_states_had_one_lifetime": 2.23}, "[0001]": {"in_quanta_of_2e2_over_h_per_nm_of_width": 3.91, "per_area_of_the_cross_section_per_fOhm_m2": 0.656, "the_bulk's_per_fOhm_m2": 0.392, "over_the_bulk's": 1.67, "quanta_with_the_chemical_potential_shifted_by_eV": {"-0.2": 2.63, "-0.1": 3.08, "+0.1": 4.32, "+0.2": 4.16}, "conductivity_over_the_bulk's_if_all_states_had_one_lifetime": 1.82}}, "density_of_states_at_the_chemical_potential_per_eV_and_atom_of_the_conductor": 0.425, "the_bulk's_density_of_states": 0.249, "work_function_eV": 4.4, "excess_energy_eV_per_atom": 0.626, "excess_energy_per_nominal_surface_J_m2": 1.52}, "RPBE": {"lengths_scaled_by": 1.0118, "ballistic_conductance_along": {"[1-210]": {"in_quanta_of_2e2_over_h_per_nm_of_width": 3.52, "per_area_of_the_cross_section_per_fOhm_m2": 0.583, "the_bulk's_per_fOhm_m2": 0.259, "over_the_bulk's": 2.25, "quanta_with_the_chemical_potential_shifted_by_eV": {"-0.2": 3.89, "-0.1": 3.6, "+0.1": 3.46, "+0.2": 3.16}, "conductivity_over_the_bulk's_if_all_states_had_one_lifetime": 2.22}, "[0001]": {"in_quanta_of_2e2_over_h_per_nm_of_width": 3.94, "per_area_of_the_cross_section_per_fOhm_m2": 0.653, "the_bulk's_per_fOhm_m2": 0.377, "over_the_bulk's": 1.73, "quanta_with_the_chemical_potential_shifted_by_eV": {"-0.2": 2.62, "-0.1": 3.12, "+0.1": 4.37, "+0.2": 4.19}, "conductivity_over_the_bulk's_if_all_states_had_one_lifetime": 1.91}}, "density_of_states_at_the_chemical_potential_per_eV_and_atom_of_the_conductor": 0.433, "the_bulk's_density_of_states": 0.251, "work_function_eV": 4.3, "excess_energy_eV_per_atom": 0.52, "excess_energy_per_nominal_surface_J_m2": 1.23}, "PBEsol+SOC": {"lengths_scaled_by": 0.9998, "ballistic_conductance_along": {"[1-210]": {"in_quanta_of_2e2_over_h_per_nm_of_width": 3.09, "per_area_of_the_cross_section_per_fOhm_m2": 0.518, "the_bulk's_per_fOhm_m2": 0.267, "over_the_bulk's": 1.94, "quanta_with_the_chemical_potential_shifted_by_eV": {"-0.2": 3.7, "-0.1": 3.22, "+0.1": 3.15, "+0.2": 2.92}, "conductivity_over_the_bulk's_if_all_states_had_one_lifetime": 1.81}, "[0001]": {"in_quanta_of_2e2_over_h_per_nm_of_width": 2.91, "per_area_of_the_cross_section_per_fOhm_m2": 0.488, "the_bulk's_per_fOhm_m2": 0.379, "over_the_bulk's": 1.29, "quanta_with_the_chemical_potential_shifted_by_eV": {"-0.2": 2.58, "-0.1": 2.66, "+0.1": 3.25, "+0.2": 3.04}, "conductivity_over_the_bulk's_if_all_states_had_one_lifetime": 1.14}}, "density_of_states_at_the_chemical_potential_per_eV_and_atom_of_the_conductor": 0.411, "the_bulk's_density_of_states": 0.254}}, "agreement_on_the_conductance_per_area": {"[1-210]": {"range_across_methods_as_percent_of_their_mean": 15, "it_is": "above the bulk's in every method"}, "[0001]": {"range_across_methods_as_percent_of_their_mean": 28, "it_is": "above the bulk's in every method"}}, "inside_the_film": {"about": "In r²SCAN. The shares of the conductance along [1-210] weigh each state by its projections on the atoms' spheres, which favour d orbitals.", "layers": 4, "spacings_of_the_top_layers_in_the_bulk_and_here_A": [[1.232, 1.18], [1.232, 1.22], [1.232, 1.18]], "percent_of_the_conductance_by_layer_from_the_top": [["Al2", 12.4], ["Al2Ir", 37.6], ["Al2Ir", 37.6], ["Al2", 12.4]]}, "structure_in_r²SCAN": {"repeat_A": [[4.2693, 0.0, 0.0], [0.0, 7.7377, 0.0]], "currents'_directions": {"[1-210]": [1.0, 0.0, 0.0], "[0001]": [0.0, 1.0, 0.0]}, "atoms_A": [["Al", 2.144, 5.339, 7.371], ["Al", 2.144, 2.668, 7.704], ["Ir", 0.009, 1.859, 8.836], ["Al", 0.009, 7.065, 8.147], ["Al", 0.009, 4.374, 9.169], ["Ir", 2.144, 5.727, 9.819], ["Al", 2.143, 3.195, 10.507], ["Al", 2.144, 8.242, 9.487], ["Al", 0.009, 6.536, 10.952], ["Al", 0.009, 1.469, 11.284]]}, "notes_on_the_results": {"doubts": ["An atom moved by 0.8 Å from the ideal cut, so this has partly rebuilt itself, and may no longer have the named faces or the crystal's packing."]}, "run_times": ["r²SCAN relaxation of a bulk crystal, in VASP, 4 runs (1 to 8 atoms): 12 to 162 s each on 16 vCPUs (AMD EPYC, Intel Xeon).", "r²SCAN bands of a bulk crystal, in VASP (8 atoms): 291 s on 32 vCPUs (AMD EPYC).", "PBEsol relaxation of a bulk crystal, in VASP, 4 runs (1 to 8 atoms): 6 to 60 s each on 16 vCPUs (AMD EPYC, Intel Xeon).", "PBEsol bands of a bulk crystal, in VASP (8 atoms): 120 s on 32 vCPUs (Intel Xeon).", "RPBE relaxation of a bulk crystal, in VASP, 4 runs (1 to 8 atoms): 6 to 88 s each on 16 vCPUs (AMD EPYC).", "RPBE bands of a bulk crystal, in VASP (8 atoms): 118 s on 32 vCPUs (AMD EPYC).", "PBEsol bands with spin–orbit coupling of a bulk crystal, in VASP (8 atoms): 582 s on 32 vCPUs (Intel Xeon).", "PBEsol relaxation of a film, in VASP, 2 runs (10 atoms): 90 to 465 s each on 16 vCPUs (AMD EPYC, Intel Xeon).", "r²SCAN relaxation of a film, in VASP (10 atoms): 1,161 s on 16 vCPUs (Intel Xeon).", "r²SCAN single point of a film, in VASP, 2 runs (10 atoms): 266 to 295 s each on 16 vCPUs (AMD EPYC, Intel Xeon).", "r²SCAN bands of a film, in VASP (10 atoms): 2,546 s on 16 vCPUs (Intel Xeon).", "r²SCAN single point of a bulk crystal, in VASP, 2 runs (1 to 8 atoms): 20 to 303 s each on 16 vCPUs (AMD EPYC).", "PBEsol bands of a film, in VASP (10 atoms): 1,278 s on 16 vCPUs (Intel Xeon).", "PBEsol single point of a bulk crystal, in VASP, 2 runs (1 to 8 atoms): 5 to 94 s each on 16 vCPUs (AMD EPYC).", "RPBE bands of a film, in VASP (10 atoms): 1,380 s on 16 vCPUs (AMD EPYC).", "RPBE single point of a bulk crystal, in VASP, 2 runs (1 to 8 atoms): 37 to 77 s each on 16 vCPUs (AMD EPYC, Intel Xeon).", "PBEsol bands with spin–orbit coupling of a film, in VASP (10 atoms): 6,636 s on 16 vCPUs (Intel Xeon)."]}